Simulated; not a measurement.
{"formula": "DyCr6Ge6", "space_group": "Amm2", "property": "surface energy and work function", "of": {"face": "(1 0 0)", "terminations": ["2 Ge, with Ge at 1.27 Å beneath it as cut", "Ge, with 3 Cr at 0.79 Å beneath it as cut"]}, "method": {"name": "r²SCAN on a slab", "program": "our DFT code", "known_error": "In our r²SCAN tests on four faces of Fe and Ni, work functions were 0.25 to 1.0 eV too low, and Fe's mean surface energy matched measurement; other magnets' are untested."}, "notes": ["The slab was started in the crystal's magnetic order, and no other was tried at the face.", "The surface stress is rough: in our test on one face of a metal, it went from 0.8 to 1.9 N/m with the mesh and the thickness.", "The moments are sizes, for each element's outermost atoms, however deep those lie. Each is within a sphere whose radius is about 0.4 of its atom's shortest bond, so a change in that bond at the face changes the value by that alone.", "The cut breaks 24.2 Cr–Ge (2.57 to 2.59 Å) and 4.0 Ge–Ge (2.53 Å) bonds per nm², for the two new faces together.", "The slab's two sides differ, so its energy and stress are their means, and any pair of numbers is in the order of the terminations.", "The slab is bare and stoichiometric. A learned potential (PET-OMat) chose its cut and starting positions, from which r²SCAN relaxed it, with its middle held. A reconstruction may have been missed, and no other thickness was tried.", "The remaining notes are on the crystal's structure and ground state.", "Dy is calculated as trivalent, with its 4f electrons held in the core, so their moment and levels are left out. Its PAW file is pslibrary's, regenerated with an added f projector that was set by agreement with VASP.", "r²SCAN can give a metal moments that are too large, or that the real one lacks, and can choose the wrong order.", "r²SCAN's large moments on Cr made several metals' volumes over 5% too large in our tests."], "caution": "The crystal's structure or ground state is in some doubt; see the notes after the results.", "values": {"mean_surface_energy_J_per_m2": 1.37, "work_function_eV": [5.0, 4.95], "mean_tensile_surface_stress_averaged_over_directions_N_per_m": 1.5, "outer_atoms_move_out_from_slab_middle_A": [{"Ge": 0.12}, {"Ge": -0.03}], "moment_within_spheres_of_topmost_atoms_μB": [{"Cr": 2.85}, {"Cr": 3.28}], "their_moment_within_spheres_in_the_crystal_μB": [{"Cr": 2.77}, {"Cr": 2.77}]}, "structure": {"cell": {"a": 8.279, "b": 9.365, "c": 5.289}, "sites": [["Dy", "2a", 0, 0, 0], ["Cr", "4c", 0.2527, 0, 0.4793], ["Cr", "8f", 0.2507, 0.2437, 0.2618], ["Ge", "4c", 0.3471, 0, 0.9798], ["Ge", "4d", 0, 0.1621, 0.5073], ["Ge", "4e", 0.5, 0.1646, 0.5141]], "relaxed_in": "r²SCAN", "starting_structure": "a calculated one from the Materials Project", "slab": {"atoms": 52, "thickness_A": 16.6, "surface_cell": {"a": 5.29, "b": 9.36, "gamma": 90.0}}}, "ground_state": {"method": "r²SCAN", "program": "our DFT code", "energy_above_hull_meV_per_atom": 0, "magnetic_order_without_4f_moments": "antiferromagnetic"}, "notes_on_the_results": {"notes": ["Another cut of this face gives 1.56 J/m².", "The remaining notes are on the crystal's structure and ground state.", "The crystal's relaxation began in space group P6/mmm with 13 atoms in the primitive cell, and didn't keep that symmetry.", "A non-collinear magnetic order, of which none was calculated, is likely to be lower."]}, "run_times": {"this_property": ["The learned potential PET-OMat, first guess at the structure, which DFT may not use (26 atoms): 16 s on 4 vCPUs (AMD EPYC).", "The learned potential PET-OMat, screening and relaxations of candidate slabs, 3 runs (at most 96 atoms): from 37 s (1 face) to 99 s (7 faces) on 16 vCPUs, summing to 3.9 min.", "Our DFT code, r²SCAN relaxation in a fixed cell, 4 runs (spin-polarised, cell with vacuum): from 2.6 min (52 atoms, 28 k-points, 6 steps) to 6.6 min (78 atoms, 20 k-points, 7 steps) on 16 vCPUs (AMD EPYC), summing to 22 min.", "Our DFT code, r²SCAN single point, 7 runs (spin-polarised): from 82 s (26 atoms, 539 k-points) to 5.0 min (52 atoms, 66 k-points, cell with vacuum) on 16 vCPUs (AMD EPYC), summing to 23 min.", "Together these used 13 vCPU-hours.", "These runs were for 4 cuts of its faces together."]}}